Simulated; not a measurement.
{"property": "core-level binding energies and their shifts (XPS)", "surface": "bare Ir(111)", "species": "SiMe3(OH) (hydroxytrimethylsilane), adsorbed whole. Its O is bonded to 1 Ir of the surface.", "structure_from": "r²SCAN+rVV10 in our DFT code relaxed it, after a search with a learned potential. It's the lowest structure found in which the adsorbate stays whole, and its reactions, which may lead lower, weren't searched for. In that functional it lies at -1.01 eV from the clean slab and the free adsorbate.", "series": ["Core levels after adsorption of trimethylsilyl compounds, Me3SiX, on bare Ir(111), changing the group X", "Core levels after adsorption of SiMe3(OH) on the close-packed faces of bare metals, changing the metal"], "slab": "The slab was cut from the bulk crystal, with 4 atomic layers. The lowest 2 are held at the bulk's places. Here its cell has 64 Ir, Si, 3 C, 10 H and O in all, on 1.02 nm², which makes 0.98 of the added species per nm².", "definition": "A binding energy is the energy that takes one electron out of that atom's core shell, with the other electrons relaxed and the nuclei held, as in the main line of an X-ray photoelectron spectrum (XPS). It counts from the Fermi level. For a shift from a gas, the clean face's work function is added. A shift is this line less the other, so that a positive one is a higher binding energy. Its initial-state part is the change in the depth of the shell's Kohn–Sham level without a hole, and its final-state part is the rest, which is negative where the hole is better screened. Satellites, multiplets and vibrations are left out.", "method": "Plane-wave PAW DFT in VASP 6.6.1, in r²SCAN, RPBE and PBEsol, all on that one structure, with a cutoff of 450 eV, real-space projectors, Gaussian smearing of 0.15 eV, a shifted 3×3 mesh, and the Coulomb kernel cut off across the vacuum. The PAW files are Ir, Si_GW, C, H and O. Each energy is the difference of two self-consistent total energies, with and without the hole (ΔSCF). The hole is spherical and has no spin, and the rest of the core is frozen. The runs have no spin. The electron goes to the Fermi level. Our own classical correction, for a charge and its mirror image with the calculated dipole, takes out the repulsion of the hole's periodic images. Charges are Bader's, from critic2, and count the hole's own. They're only a rough guide to a shift, since a hole makes its atom's basin swell, and the border between two atoms of one element moves easily. So a species' gain of Bader electrons overstates what the hole draws from the slab, most of all where its atom is bonded to the surface. A bond here is a distance within about 0.4 Å of the sum of two covalent radii.", "scale": "The calculation gives only differences, so each functional is made to match one measured line of each element, which no shift depends on: Si 2p3/2 at 107.1 eV in SiH4 gas (our estimate from the 107.3 eV that Ozaki et al., 2016 give for Si 2p, which we take for the doublet's centre); O 1s at 539.9 eV in H2O gas (as given by Ozaki et al., 2016); C 1s at 290.84 eV in CH4 gas (as given by Wang and Chong, 2025); Ir 4f7/2 at 60.8 eV from the Fermi level in iridium (as given by the X-Ray Data Booklet).", "known_errors": "Our lab check was on faces of metals, clean and with atoms or small molecules. r²SCAN missed 19 measured shifts of the substrate's own top atoms by 0.07 eV on average, or 20% of their mean size (RPBE by 0.06 eV and PBEsol by 0.06 eV), and by 0.1 at most, and had the right sign in 15 of the 15 of 0.2 eV or more. It missed 34 binding energies by 0.20 eV on average, or 0.05% (RPBE by 0.26 eV and PBEsol by 0.27 eV), and by 0.7 at most. In a change of those from one species or surface to another it missed by 0.29 eV, or 23% of the changes' mean size. That met our own marks. It had no case like this one, with such a species on this sort of substrate, so these values' errors may be larger. On the molecules by which we chose the PAW files, r²SCAN's shifts differed on average from those of all-electron PySCF, whose whole core relaxes, by 0.18 eV for Si (7%; 6 molecules; 0.11 eV in the final-state part alone), 0.03 eV for O (2%; 8 molecules; 0.05 eV in the final-state part alone) and 0.05 eV for C (1%; 10 molecules; 0.03 eV in the final-state part alone). No all-electron calculation has tested the frozen core of Ir. In tests on Al, Cu or Ru, a line moved by 0.02 eV on average and 0.07 at most with the holes twice as far apart, at the same coverage (6 holes, in PBEsol); by 0.01 eV on average and 0.02 at most with a finer k-mesh (6 holes, in PBEsol); by 0.04 eV on average and 0.14 at most with a cutoff of 600 eV and exact projectors (6 holes, in r²SCAN). At the top of a tall species the holes' distance moved one by 0.11 eV. No thicker slab of a metal was tested. No shift of a surface species from a free molecule was checked against measurements, and such a one also has the error of the face's vacuum level. The lines are for this coverage, and include the field of the species in the other cells. In three PBEsol tests outside metals, a quarter of the coverage moved a line by 0.14 to 0.37 eV, or 14 to 27% of the species' change to the vacuum level. A line also depends on its structure: bonds 0.02 Å shorter moved one molecule's Hf 4f by 0.22 eV.", "substrate": {"about": "Its own lines are of a hole in a supercell of 64 atoms of the bulk crystal, at the slab's calculated lattice. The scales' crystals have lattices of their own, so even a pure metal's line can differ a little from the one that sets its scale.", "binding_energy_eV": {"Ir 4f7/2": {"r²SCAN": 60.81, "RPBE": 60.81, "PBEsol": 60.81}}, "clean_face's_work_function_eV": {"r²SCAN": 5.56, "RPBE": 5.35, "PBEsol": 5.64}, "work_function_with_the_species_in_r²SCAN_eV": 4.38}, "lines": [{"line": "Si 2p3/2", "atom": "Si1", "which_is": "Si in SiMe3(OH), bonded to O and 3 C", "atoms_like_it_with_itself": 1, "bond_lengths_ang": {"O": [1.71], "C": [1.85, 1.85, 1.86]}, "height_over_the_clean_face's_outermost_heavy_atom_ang": 3.6, "binding_energy_eV": {"r²SCAN": 100.92, "RPBE": 100.92, "PBEsol": 100.8}, "shifts": [{"from": "free SiMe3(OH)'s Si bonded to O and 3 C", "eV": {"r²SCAN": 0.01, "RPBE": -0.11, "PBEsol": -0.01}, "initial-state_part_in_r²SCAN_eV": 1.73, "final-state_part_in_r²SCAN_eV": -1.72}], "in_r²SCAN": {"bader_charge_without_and_with_the_hole_e": [2.88, 2.18], "species'_gain_of_bader_electrons_with_the_hole": 0.32, "correction_for_the_hole's_images_already_included_eV": -0.19}}, {"line": "O 1s", "atom": "O2", "which_is": "O in SiMe3(OH), bonded to H and Si, and to Ir of the surface", "atoms_like_it_with_itself": 1, "bond_lengths_ang": {"H": [0.97], "Si": [1.71], "surface Ir": [2.21]}, "height_over_the_clean_face's_outermost_heavy_atom_ang": 2.3, "binding_energy_eV": {"r²SCAN": 532.17, "RPBE": 532.13, "PBEsol": 532.15}, "shifts": [{"from": "free SiMe3(OH)'s O bonded to H and Si", "eV": {"r²SCAN": -0.4, "RPBE": -0.55, "PBEsol": -0.35}, "initial-state_part_in_r²SCAN_eV": 2.61, "final-state_part_in_r²SCAN_eV": -3.01}], "in_r²SCAN": {"bader_charge_without_and_with_the_hole_e": [-1.4, -0.95], "species'_gain_of_bader_electrons_with_the_hole": 0.39, "correction_for_the_hole's_images_already_included_eV": -0.05}}, {"line": "C 1s", "atom": "C3", "which_is": "C in SiMe3(OH), bonded to 3 H and Si", "atoms_like_it_with_itself": 3, "bond_lengths_ang": {"H": [1.09, 1.09, 1.1], "Si": [1.85]}, "height_over_the_clean_face's_outermost_heavy_atom_ang": 3.5, "binding_energy_eV": {"r²SCAN": 283.74, "RPBE": 283.84, "PBEsol": 283.72}, "shifts": [{"from": "free SiMe3(OH)'s C bonded to 3 H and Si", "eV": {"r²SCAN": -0.56, "RPBE": -0.64, "PBEsol": -0.55}, "initial-state_part_in_r²SCAN_eV": 1.28, "final-state_part_in_r²SCAN_eV": -1.84}], "in_r²SCAN": {"bader_charge_without_and_with_the_hole_e": [-0.68, -1.44], "species'_gain_of_bader_electrons_with_the_hole": 0.27, "range_of_the_like_atoms'_initial-state_shifts_from_this_one_eV": [-0.01, 0.23], "correction_for_the_hole's_images_already_included_eV": -0.18}}, {"line": "Ir 4f7/2", "atom": "Ir4", "which_is": "surface Ir bonded to 9 Ir, and to O of the species", "atoms_like_it_with_itself": 1, "bond_lengths_ang": {"Ir": "2.69 to 2.74", "species O": [2.21]}, "height_over_the_clean_face's_outermost_heavy_atom_ang": 0.1, "binding_energy_eV": {"r²SCAN": 60.65, "RPBE": 60.63, "PBEsol": 60.65}, "shifts": [{"from": "the substrate's own line", "eV": {"r²SCAN": -0.16, "RPBE": -0.18, "PBEsol": -0.16}, "initial-state_part_in_r²SCAN_eV": -0.18, "final-state_part_in_r²SCAN_eV": 0.02}], "in_r²SCAN": {"bader_charge_without_and_with_the_hole_e": [0.13, -0.03], "correction_for_the_hole's_images_already_included_eV": 0.0}}], "agreement_of_the_functionals": {"shifts_whose_sign_they_agree_on": 3, "shifts_whose_sign_they_disagree_on": 0, "other_shifts_within_0.1_eV_of_zero_in_one_or_more": 1, "their_mean_span": "0.11 eV, or 38% of the shifts' mean size"}, "clean_face's_top_atoms'_binding_energies_in_r²SCAN_eV": ["Ir bonded to 9 Ir, 0.0 Å deep: 60.34", "Ir bonded to 12 Ir, 2.2 Å deep: 60.96"], "structure": {"about": "In Å, with z along the outward normal. The atoms with lines are numbered, and the rest of the species and the slab's nearest atoms follow.", "cell_ang": [[10.844, 0.0, 0.0], [-5.422, 9.391, 0.0], [0.0, 0.0, 23.0]], "atoms": ["Si1 0.00 0.00 0.00", "O2 -0.95 0.50 -1.33", "C3 0.11 -1.85 -0.08", "Ir4 -0.79 0.40 -3.54", "C -0.98 0.59 1.47", "H -0.47 0.32 2.40", "H -1.97 0.14 1.49", "H -1.09 1.68 1.47", "C 1.67 0.81 -0.07", "H 2.27 0.43 -0.91", "H 2.23 0.60 0.85", "H 1.59 1.89 -0.19", "H 0.57 -2.24 0.83", "H -0.87 -2.31 -0.19", "H 0.73 -2.18 -0.92", "H -1.53 1.25 -1.19", "Ir -0.80 -1.14 -5.74", "Ir 0.54 1.19 -5.74", "Ir 0.56 -1.96 -3.60", "Ir -2.15 1.19 -5.75", "Ir 1.93 0.41 -3.60", "Ir 0.56 2.78 -3.60", "Ir -2.17 -1.95 -3.60", "Ir -2.16 2.78 -3.60", "Ir -3.53 0.41 -3.60", "Ir -6.22 0.41 -3.59"]}, "run_times": ["the ground state of a slab in VASP, in PBEsol and then RPBE and then r²SCAN (79 atoms): 1,857 s on 16 vCPUs (AMD EPYC).", "a core hole of a slab in VASP, in PBEsol and then RPBE and then r²SCAN, 4 runs (79 atoms): 2,127 to 2,880 s each on 16 vCPUs (AMD EPYC)."]}